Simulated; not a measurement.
{"formula": "HgGa2I2", "space_group": "R-3m", "property": "electric field gradients and quadrupole couplings", "method": {"name": "r²SCAN+rVV10", "program": "dft", "known_error": "These runs use's own PAW data, which differ from the ground state's."}, "notes": ["The gradients are for atoms at rest. Vzz is the tensor's principal value of largest size. A coupling is the size of eQVzz/h, for the isotope's tabulated quadrupole moment Q (Stone, IAEA, INDC(NDS)-0833, 2021).", "Spin–orbit coupling is left out, which can move the gradients at and beside Hg and I. In our tests it moved some heavy elements' by next to nothing, and Bi's in Bi₂Se₃ by over half.", "We haven't compared a gradient at Hg with measurement, so the known error doesn't cover it.", "The remaining notes are on the crystal's structure and ground state.", "With spin–orbit coupling a gap in r²SCAN+rVV10 is usually too narrow, so it needn't be nearer the real one than the gap without."], "caution": "The crystal's structure or ground state is in some doubt; see the notes after the results.", "structure": {"cell": {"a": 4.421, "c": 28.356}, "sites": [["Hg", "3a", 0, 0, 0], ["Ga", "6c", 0, 0, 0.3854], ["I", "6c", 0, 0, 0.2254]], "relaxed_in": "r²SCAN+rVV10", "starting_structure": "a calculated one from the Alexandria database"}, "values": {"sites": {"Hg": {"Vzz_1e21_V_per_m2": 18.5, "asymmetry": 0.0, "Vzz_axis": "along c", "isotope": "201Hg", "quadrupole_coupling_size_MHz": 173, "highest_NQR_line_MHz": 86.6}, "Ga": {"Vzz_1e21_V_per_m2": -0.45, "asymmetry": 0.0, "isotope": "69Ga", "quadrupole_coupling_size_MHz": 1.84, "highest_NQR_line_MHz": 0.922}, "I": {"Vzz_1e21_V_per_m2": -12.2, "asymmetry": 0.0, "isotope": "127I", "quadrupole_coupling_size_MHz": 203, "highest_NQR_line_MHz": 61.0}}}, "ground_state": {"method": "r²SCAN+rVV10", "program": "dft", "energy_above_hull_meV_per_atom": 86, "magnetic_order": "none"}, "notes_on_the_results": {"notes": ["The remaining notes are on the crystal's structure and ground state.", "In r²SCAN+rVV10, a gap as narrow as this crystal's is often half the real one, or less."]}, "run_times": {"this_property": ["r²SCAN+rVV10 single point with electric field gradients (5 atoms, 338 k-points): 15 s on 4 vCPUs (Intel Xeon)."]}}